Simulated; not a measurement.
{"material": "MgPt5As", "space_group": "P4/mmm (123)", "method": "Plane-wave PAW DFT in our DFT code, on a perfect, fully ordered crystal, which may really be disordered, or stable only at another pressure or temperature. The main method, r²SCAN, relaxed it at 0 K within its space group, and searched its primitive cell for a lower electronic or magnetic state. Its Fermi surface is in r²SCAN, PBEsol, LAK (the meta-GGA of Lebeda, Aschebrock and Kümmel), HSE06 and r²SCAN with spin–orbit coupling, all from that structure and any moments, with no further search. Spin–orbit coupling is left out unless it's named. The interpolated bands were cut into sheets at a row of energies, for a thermal mean at 295 K, and Chambers's formula was summed over the electrons' semiclassical orbits on them, without magnetic breakdown. Except in any section on phonons, the scattering isn't calculated. Every state is assumed to have either the same mean free path λ or the same relaxation time, whose size then cancels from the weak-field Hall coefficient. In r²SCAN, PBEsol, LAK and HSE06 the sheets are the program's coarser ones, since the run with the usual ones failed. The Hall tensors for assumed scattering in r²SCAN, PBEsol, LAK and HSE06, at 295 K, and any bands' parts of them, come instead from further runs, in which our own code summed the weak-field limit of Chambers's formula over the sheets' triangles, with no orbits. Those sheets were cut at the usual accuracy, though in r²SCAN, PBEsol, LAK and HSE06 without the program's optional refinement.", "definitions": "The Hall tensor R is that of E = (R B) × J, and is negative for electrons. Its mean is a third of its trace. The Hall density is 1/|eR|, from that mean, and counts the carriers only for a single round pocket. ρλ is the resistivity times an equal path, and its mean is that of the mean conductivity. The Hall mobility is the size of the mean R over the mean resistivity, so in an anisotropic metal it mixes directions. It's left out where the anisotropy is extreme, or puts it above the mobility for every choice of axes. The ballistic conductance is per area of the named plane. x lies along a, y in the plane of a and b, and z at right angles to both.", "tests": "Our tests, as shares of a Hall tensor's largest component (or of 0.5e-10 m³/C, if that is more), for assumed scattering: in the main method, finer meshes and sheets moved about 4,000 metals' tensors at 0 K by a median 0.3%, about one in 100 by over 10%, and the worst by 56%. Our own sum over the triangles stands in for the orbits where the usual sheets failed, where ρλ differs over tenfold between directions, or where the tensors at 0 and 295 K lie very far apart. In PBEsol, VASP with BoltzTraP2 repeated 131 cells of up to 8 atoms within a median 2.5% for equal paths and 5% for equal times, though a tenth were over about 20% off, and the worst 73%. The finer settings moved the mean transverse magnetoresistance at 100 T nm by a median 0.3% of itself and up to 20%, where it's over 0.001%. HSE06's k-mesh is twice as coarse as the others', and neither it nor the phonons' meshes were tested.", "lab_check": "Our Hall coefficients missed their lab check, which was fixed beforehand for equal paths. In 15 nonmagnetic compounds at room temperature, two of them silicides and none an aluminide, the main method's differed from the measured ones by a median 59%, with one sign wrong, and 5 of 14 elements' signs were wrong too. For equal times the compounds' differed by 57%, with no sign wrong. With the phonons' own scattering they differed by 39%, with no sign wrong, in the 14 that gave a value. Most of the measurements are of films or were read off figures, and three doubtful ones were left out. Other studies of three of our worst misses, which we looked for only afterwards, differ from those used by up to tenfold and lie nearer to ours, so these figures may overstate our errors up to twofold.", "series": ["Crystals in P4/mmm with 1 As, 1+4 Pt and 1 X in the primitive cell: Hall coefficients"], "doubts": ["Some of these results are doubtful; see the notes after them."], "with_the_phonons'_scattering": "Its phonons weren't calculated, so its stability is unchecked too.", "Hall_coefficient_at_295_K_for_assumed_scattering_1e-10_m3_C": {"r²SCAN": {"equal_mean_free_paths": {"field along a": 5.13, "field along c": 2.44, "mean": 4.23}, "equal_relaxation_times": {"field along a": 4.14, "field along c": 1.76, "mean": 3.35}}, "PBEsol": {"equal_mean_free_paths": {"field along a": 5.48, "field along c": 2.31, "mean": 4.42}, "equal_relaxation_times": {"field along a": 4.24, "field along c": 2.07, "mean": 3.52}}, "LAK": {"equal_mean_free_paths": {"field along a": 4.9, "field along c": 2.6, "mean": 4.13}, "equal_relaxation_times": {"field along a": 4.07, "field along c": 1.78, "mean": 3.31}}, "HSE06": {"equal_mean_free_paths": {"field along a": 4.35, "field along c": 2.71, "mean": 3.81}, "equal_relaxation_times": {"field along a": 3.72, "field along c": 1.83, "mean": 3.09}}, "r²SCAN with spin–orbit coupling": {"equal_mean_free_paths": {"field along a": 6.12, "field along c": 2.33, "mean": 4.86}, "equal_relaxation_times": {"field along a": 6.89, "field along c": 1.37, "mean": 5.05}}}, "its_mean_for_equal_paths": {"sign": "All 5 methods with a value have it positive, though they share that assumption.", "range_across_methods_1e-10_m3_C": 1.05, "as_percent_of_their_mean_size": 24.0}, "from_that_mean": {"r²SCAN": {"sign": "as of holes", "Hall_density_1e22_per_cm3": 1.48, "Hall_density_per_atom": 0.234, "Hall_mobility_for_each_nm_of_path_cm2_V_s": 2.58}, "PBEsol": {"sign": "as of holes", "Hall_density_1e22_per_cm3": 1.41, "Hall_density_per_atom": 0.224, "Hall_mobility_for_each_nm_of_path_cm2_V_s": 2.76}, "LAK": {"sign": "as of holes", "Hall_density_1e22_per_cm3": 1.51, "Hall_density_per_atom": 0.24, "Hall_mobility_for_each_nm_of_path_cm2_V_s": 2.49}, "HSE06": {"sign": "as of holes", "Hall_density_1e22_per_cm3": 1.64, "Hall_density_per_atom": 0.26, "Hall_mobility_for_each_nm_of_path_cm2_V_s": 2.19}, "r²SCAN with spin–orbit coupling": {"sign": "as of holes", "Hall_density_1e22_per_cm3": 1.28, "Hall_density_per_atom": 0.204, "Hall_mobility_for_each_nm_of_path_cm2_V_s": 2.74}}, "by_band_in_r²SCAN_for_equal_paths": {"about": "The bands near the Fermi level, upwards in energy, but for those with next to no part. Two that a screw axis sticks together on a face of the zone count as one.", "bands": [{"percent_of_the_conductivity": 0.5, "part_of_the_mean_Hall_coefficient_1e-10_m3_C": 0.127}, {"percent_of_the_conductivity": 9.6, "part_of_the_mean_Hall_coefficient_1e-10_m3_C": 0.881}, {"percent_of_the_conductivity": 21.5, "part_of_the_mean_Hall_coefficient_1e-10_m3_C": 1.78}, {"percent_of_the_conductivity": 65.5, "part_of_the_mean_Hall_coefficient_1e-10_m3_C": 2.21}, {"percent_of_the_conductivity": 2.9, "part_of_the_mean_Hall_coefficient_1e-10_m3_C": -0.759}]}, "magnetoresistance": {"about": "The rise of the resistivity in a field, in % and to no finer than 0.001, for equal paths. It depends only on the field times the path. A mean is over fields and currents along x, y and z. These values have no lab check.", "transverse_mean": {"r²SCAN": {"100 T nm": 1.4, "1000 T nm": 31.0}, "PBEsol": {"100 T nm": 1.4, "1000 T nm": 30.0}, "LAK": {"100 T nm": 1.4, "1000 T nm": 31.0}, "HSE06": {"100 T nm": 1.2, "1000 T nm": 30.0}, "r²SCAN with spin–orbit coupling": {"100 T nm": 1.1, "1000 T nm": 27.0}}, "longitudinal_mean": {"r²SCAN": {"100 T nm": 0.44, "1000 T nm": 12.0}, "PBEsol": {"100 T nm": 0.41, "1000 T nm": 12.0}, "LAK": {"100 T nm": 0.48, "1000 T nm": 12.0}, "HSE06": {"100 T nm": 0.37, "1000 T nm": 11.0}, "r²SCAN with spin–orbit coupling": {"100 T nm": 0.29, "1000 T nm": 10.0}}, "in_r²SCAN_at_100_T_nm": {"field along x": {"current along x": 0.54, "current along y": 0.74, "current along z": 2.9}, "field along y": {"current along x": 0.74, "current along y": 0.54, "current along z": 2.9}, "field along z": {"current along x": 0.53, "current along y": 0.53, "current along z": 0.26}}}, "Fermi_surface": {"r²SCAN": {"rho_lambda_1e-16_ohm_m2": {"along a": 16.1, "along c": 17.2, "mean": 16.4}, "mean_speed_1e5_m_s": 6.28, "ballistic_conductance_1e15_S_m2": {"(001)": 0.421, "(100)": 0.453, "(110)": 0.463, "(101)": 0.458, "(111)": 0.465}}, "PBEsol": {"rho_lambda_1e-16_ohm_m2": {"along a": 15.9, "along c": 16.2, "mean": 16.0}, "mean_speed_1e5_m_s": 5.72, "ballistic_conductance_1e15_S_m2": {"(001)": 0.443, "(100)": 0.459, "(110)": 0.471, "(101)": 0.466, "(111)": 0.473}}, "LAK": {"rho_lambda_1e-16_ohm_m2": {"along a": 16.0, "along c": 18.0, "mean": 16.6}, "mean_speed_1e5_m_s": 6.49, "ballistic_conductance_1e15_S_m2": {"(001)": 0.407, "(100)": 0.453, "(110)": 0.463, "(101)": 0.455, "(111)": 0.462}}, "HSE06": {"rho_lambda_1e-16_ohm_m2": {"along a": 16.3, "along c": 19.8, "mean": 17.4}, "mean_speed_1e5_m_s": 7.59, "ballistic_conductance_1e15_S_m2": {"(001)": 0.372, "(100)": 0.437, "(110)": 0.451, "(101)": 0.435, "(111)": 0.449}}, "r²SCAN with spin–orbit coupling": {"rho_lambda_1e-16_ohm_m2": {"along a": 17.0, "along c": 19.5, "mean": 17.7}, "mean_speed_1e5_m_s": 5.37, "ballistic_conductance_1e15_S_m2": {"(001)": 0.378, "(100)": 0.423, "(110)": 0.437, "(101)": 0.425, "(111)": 0.435}}}, "at_0_K": {"Hall_coefficient_1e-10_m3_C": {"r²SCAN": {"equal_mean_free_paths": {"field along a": 4.86, "field along c": 2.34, "mean": 4.02}, "equal_relaxation_times": {"field along a": 4.05, "field along c": 1.72, "mean": 3.27}}}, "largest_change_of_a_component_with_finer_meshes_and_sheets_in_r²SCAN": {"equal_mean_free_paths": {"1e-10_m3_C": 0.01, "percent_of_the_largest_component": 0.2}, "equal_relaxation_times": {"1e-10_m3_C": 0.003, "percent_of_the_largest_component": 0.1}}}, "copper_calculated_likewise": {"Hall_coefficient_at_295_K_1e-10_m3_C": {"with_the_phonons'_scattering": {"r²SCAN": -0.399, "PBEsol": -0.389, "RPBE": -0.477}, "equal_mean_free_paths": {"r²SCAN": -0.357, "PBEsol": -0.358, "LAK": -0.35, "HSE06": -0.375}, "equal_relaxation_times": {"r²SCAN": -0.452, "PBEsol": -0.453, "LAK": -0.444, "HSE06": -0.472}}, "transverse_magnetoresistance_at_100_T_nm_percent": {"r²SCAN": 0.027, "PBEsol": 0.027, "LAK": 0.027, "HSE06": 0.028}}, "structure_in_r²SCAN": {"conventional_cell": {"lengths_A": [3.9486, 3.9486, 7.1238], "angles_deg": [90.0, 90.0, 90.0]}, "primitive_vectors_A": [[3.9486, 0.0, 0.0], [0.0, 3.9486, 0.0], [0.0, 0.0, 7.1238]], "fractional_sites": [["Mg", 0.0, 0.0, 0.0], ["Pt", 0.5, 0.5, 0.0], ["Pt", 0.0, 0.5, 0.2794], ["Pt", 0.5, 0.0, 0.2794], ["Pt", 0.0, 0.5, 0.7206], ["Pt", 0.5, 0.0, 0.7206], ["As", 0.5, 0.5, 0.5]]}, "notes_on_the_results": {"doubts": ["In HSE06 the program warned of a possible lower state, with a gap or unpaired spins, though true metals can get that warning too. None was searched for."]}, "run_times": ["r²SCAN relaxation of the crystal, with a search for lower electronic states, in our DFT code (7 atoms): 172 s on 32 vCPUs (Intel Xeon).", "r²SCAN Fermi sheets at 295 K, with their orbits in a magnetic field, in our DFT code, in which at least one calculation stopped for want of memory: 51 s on 16 vCPUs (AMD EPYC).", "r²SCAN Fermi sheets at 295 K, with their orbits in a magnetic field, in our DFT code (7 atoms): 133 s on 16 vCPUs (Intel Xeon).", "r²SCAN Fermi sheets at 0 K, with their orbits in a magnetic field, in our DFT code, 2 runs (7 atoms): 30 to 113 s each on 16 vCPUs (AMD EPYC, Intel Xeon).", "PBEsol Fermi sheets at 295 K, with their orbits in a magnetic field, in our DFT code, in which at least one calculation stopped for want of memory: 34 s on 16 vCPUs (AMD EPYC).", "PBEsol Fermi sheets at 295 K, with their orbits in a magnetic field, in our DFT code (7 atoms): 81 s on 16 vCPUs (Intel Xeon).", "LAK Fermi sheets at 295 K, with their orbits in a magnetic field, in our DFT code, in which at least one calculation stopped for want of memory: 39 s on 16 vCPUs (Intel Xeon).", "LAK Fermi sheets at 295 K, with their orbits in a magnetic field, in our DFT code (7 atoms): 94 s on 16 vCPUs (Intel Xeon).", "Fermi sheets and their orbits in our DFT code, with no result as it ran out of memory: 353 s on 16 vCPUs (Intel Xeon).", "HSE06 Fermi sheets at 295 K, with their orbits in a magnetic field, in our DFT code (7 atoms): 24 s on 16 vCPUs (AMD EPYC).", "r²SCAN with spin–orbit coupling Fermi sheets at 295 K, with their orbits in a magnetic field, in our DFT code (7 atoms): 238 s on 16 vCPUs (Intel Xeon).", "r²SCAN Fermi sheets at 295 K, for the sum over their triangles, in our DFT code (7 atoms): 33 s on 16 vCPUs (AMD EPYC).", "PBEsol Fermi sheets at 295 K, for the sum over their triangles, in our DFT code (7 atoms): 38 s on 16 vCPUs (AMD EPYC).", "LAK Fermi sheets at 295 K, for the sum over their triangles, in our DFT code (7 atoms): 29 s on 16 vCPUs (Intel Xeon).", "HSE06 Fermi sheets at 295 K, for the sum over their triangles, in our DFT code (7 atoms): 41 s on 16 vCPUs (AMD EPYC)."]}